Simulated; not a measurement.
{"series": "Loss of NHMe from MH2(NHMe) as a radical, in the gas", "what_changes": "the central atom, M", "about": "These values are gathered from the members' own records, and the series may have further members that aren't given here. A pair of members is compared in the methods that have both. The methods disagree on it if two put it in opposite orders, each by more than any stated margin, and it's otherwise too close to tell if one is within that margin. Signs are counted likewise. A percentage is null where the mean size is within the margin. Agreement between methods doesn't show that they're right.", "quantities": [{"quantity": "the reaction's enthalpy at 298 K, in kJ/mol", "methods_and_checks": ["Single points, in Gaussian bases, on PBE0-D3(BJ) structures, with shared vibrational and spin–orbit terms. CCSD(T) is in a triple-zeta basis, with MP2's correction to quadruple zeta. A member may never have been made. The check that follows covers only the members that are marked as within it. On 36 measured main-group bond enthalpies (nearly all to H, halogens or alkyls, and none of them to Ga or In), ωB97M-V is off by a mean of 10 kJ/mol (3.1%), and passes the marks that were set beforehand."], "members": [{"member": "BH2(NHMe)", "ωB97M-V": 579.3, "PBE0-D3(BJ)": 563.1, "r²SCAN-D4": 545.3, "ωB97M(2)": 579.6, "CCSD(T)": 570.3}, {"member": "AlH2(NHMe)", "ωB97M-V": 431.1, "PBE0-D3(BJ)": 404.0, "r²SCAN-D4": 398.1, "ωB97M(2)": 431.0, "CCSD(T)": 427.0}, {"member": "GaH2(NHMe)", "ωB97M-V": 359.4, "PBE0-D3(BJ)": 348.8, "r²SCAN-D4": 342.0, "ωB97M(2)": 370.9, "CCSD(T)": 371.3}, {"member": "InH2(NHMe)", "ωB97M-V": 291.8, "PBE0-D3(BJ)": 278.2, "r²SCAN-D4": 269.0, "ωB97M(2)": 299.2, "CCSD(T)": 296.4}, {"member": "PH2(NHMe)", "ωB97M-V": 305.9, "PBE0-D3(BJ)": 291.3, "r²SCAN-D4": 273.5, "ωB97M(2)": 308.0, "CCSD(T)": 297.7}, {"member": "AsH2(NHMe)", "ωB97M-V": 245.5, "PBE0-D3(BJ)": 240.4, "r²SCAN-D4": 226.3, "ωB97M(2)": 256.2, "CCSD(T)": 247.9}, {"member": "SbH2(NHMe)", "ωB97M-V": 226.4, "PBE0-D3(BJ)": 220.2, "r²SCAN-D4": 207.7, "ωB97M(2)": 236.0, "CCSD(T)": 229.9}, {"member": "BiH2(NHMe)", "ωB97M-V": 184.4, "PBE0-D3(BJ)": 180.8, "r²SCAN-D4": 170.4, "ωB97M(2)": 194.1, "CCSD(T)": 190.9}], "agreement": {"margin": 4.0, "all methods": {"on_each_member's_sign": {"agree": 8, "disagree": 0}, "on_each_pair's_order": {"agree": 27, "disagree": 0, "too_close_to_tell": 1}}, "PBE0-D3(BJ) against ωB97M-V": {"on_each_member's_sign": {"agree": 8, "disagree": 0}, "on_each_pair's_order": {"agree": 28, "disagree": 0}, "mean_difference": -12.1, "mean_absolute_difference_as_percent_of_the_mean_size": 3.7, "mean_absolute_difference_in_changes_between_members_as_percent_of_their_mean_size": 6.0}, "r²SCAN-D4 against ωB97M-V": {"on_each_member's_sign": {"agree": 8, "disagree": 0}, "on_each_pair's_order": {"agree": 28, "disagree": 0}, "mean_difference": -23.9, "mean_absolute_difference_as_percent_of_the_mean_size": 7.3, "mean_absolute_difference_in_changes_between_members_as_percent_of_their_mean_size": 6.3}, "ωB97M(2) against ωB97M-V": {"on_each_member's_sign": {"agree": 8, "disagree": 0}, "on_each_pair's_order": {"agree": 28, "disagree": 0}, "mean_difference": 6.4, "mean_absolute_difference_as_percent_of_the_mean_size": 2.0, "mean_absolute_difference_in_changes_between_members_as_percent_of_their_mean_size": 3.8}, "CCSD(T) against ωB97M-V": {"on_each_member's_sign": {"agree": 8, "disagree": 0}, "on_each_pair's_order": {"agree": 27, "disagree": 0, "too_close_to_tell": 1}, "mean_difference": 0.95, "mean_absolute_difference_as_percent_of_the_mean_size": 1.9, "mean_absolute_difference_in_changes_between_members_as_percent_of_their_mean_size": 6.0}}}, {"quantity": "the length of the bond that breaks, in Å", "methods_and_checks": ["Relaxed in PBE0-D3(BJ), in the DFT code. On 33 measured gas-phase bond lengths, PBE0-D3(BJ) is off by a mean of 0.009 Å (0.5%), and passes the marks that were set beforehand."], "members": [{"member": "BH2(NHMe)", "PBE0-D3(BJ)": 1.383}, {"member": "AlH2(NHMe)", "PBE0-D3(BJ)": 1.767}, {"member": "GaH2(NHMe)", "PBE0-D3(BJ)": 1.805}, {"member": "InH2(NHMe)", "PBE0-D3(BJ)": 2.012}, {"member": "PH2(NHMe)", "PBE0-D3(BJ)": 1.695}, {"member": "AsH2(NHMe)", "PBE0-D3(BJ)": 1.844}, {"member": "SbH2(NHMe)", "PBE0-D3(BJ)": 2.027}, {"member": "BiH2(NHMe)", "PBE0-D3(BJ)": 2.137}]}]}